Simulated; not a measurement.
{"formula": "CuSiO3·H2O", "space_group": "R-3", "property": "relaxed structure and ground state", "method": {"name": "r²SCANh", "program": "dft", "in_general": "The crystal is relaxed with density functional theory in a plane-wave PAW code, using r²SCANh, a hybrid of r²SCAN with a tenth of exact exchange, with spin. DFT starts from a learned potential's guess (PET-MAD or PET-OMat) where that lies near the starting structure, and from the starting structure too where the guess goes far. A few collinear magnetic orders are tried wherever a moment survives, and the relaxation keeps the starting symmetry unless such an order lowers it. All this is at 0 K, for perfectly ordered crystals, without zero-point energy, spin–orbit coupling, a Hubbard U or long-range dispersion forces. Here r²SCAN relaxes each crystal first and searches its magnetic orders. r²SCANh then relaxes it again on a coarser k-mesh, and its energy is corrected to the usual mesh by the change that r²SCAN shows between the two. That leaves an error of about 2 meV per atom in an insulator, and up to 20 in a metal. Where both functionals give a crystal no moments and a gap of over 0.15 eV, and r²SCAN shows that the coarser mesh displaces its structure, that is corrected in the same way."}, "structure": {"cell": {"a": 14.555, "c": 7.736}, "sites": [["Cu", "18f", 0.0028, 0.406, 0.4358], ["H", "18f", 0.0289, 0.1526, 0.9525], ["H", "18f", 0.0616, 0.8862, 0.1913], ["Si", "18f", 0.0414, 0.8243, 0.5413], ["O", "18f", 0.0186, 0.7193, 0.4358], ["O", "18f", 0.0429, 0.861, 0.0732], ["O", "18f", 0.0656, 0.5585, 0.3817], ["O", "18f", 0.0716, 0.1804, 0.4164]], "relaxed_in": "r²SCANh", "starting_structure": "a measured one from the Crystallography Open Database", "before_relaxation": {"space_group": "R-3", "cell": {"a": 14.566, "c": 7.778}, "sites": [["Cu", "18f", 0.0039, 0.4065, 0.437], ["H", "18f", 0.04, 0.146, 0.941], ["H", "18f", 0.053, 0.891, 0.18], ["Si", "18f", 0.0418, 0.8244, 0.5413], ["O", "18f", 0.0188, 0.7193, 0.4359], ["O", "18f", 0.0398, 0.8578, 0.0785], ["O", "18f", 0.0656, 0.5588, 0.3806], ["O", "18f", 0.0715, 0.1809, 0.4173]]}}, "values": {"volume_Å3_per_atom": 9.86, "density_g_per_cm3": 3.32, "formation_energy_eV_per_atom": -1.741, "band_gap_eV": 3.43, "least_direct_gap_eV": 3.44, "magnetic_order": "antiferromagnetic", "net_spin_moment_μB_per_formula_unit": 0.0, "largest_atomic_spin_moment_μB": 0.76}, "measured": ["Measured at an unlisted temperature: a = 14.566 Å and c = 7.778 Å (Ribbe et al., American Mineralogist 62, 807, 1977; COD 9000576). The relaxed volume is 0.7% smaller. In the measured cell, the relaxed fractional coordinates put every atom but H within 0.07 Å of its measured place, and every H within 0.25 Å. A measured place of H is often rough, above all where it was found with X-rays, which hardly see H and put it too near the atom that it is bonded to."], "notes_on_the_results": {"notes": ["Relaxed CuSiO₃·H₂O: space group R-3, 48 atoms in the primitive cell, 9.86 Å³ per atom, 3.32 g/cm³", "Neighbours: Cu has 5 O (4 at 1.94 to 1.98 and 1 at 2.47 Å) [1 more O at 2.72 Å]. H1 has 1 O at 0.98 Å, and faces 1 O at 1.71 Å (O–H···O 158°). H2 has 1 O at 0.97 Å, and faces 1 O at 1.86 Å (O–H···O 173°). Si has 4 O (2 at 1.61 and 2 at 1.64 Å) [SiO₄ tetrahedron, angles 106 to 113°]. O1 and O3 have 1 Si at 1.61 Å and 2 Cu at 1.94 to 1.98 Å. O2 has 2 H at 0.97 and 0.98 Å (110° apart) and 1 Cu at 2.47 Å. O4 has 2 Si at 1.64 Å (130° apart). The shortest Cu–Cu distance is 2.95 Å, Si–Si 2.97 Å and Cu–Si 3.09 Å.", "DFT ends in this structure both from the starting structure and from a learned potential's guess. Those two relaxations were in r²SCAN, from whose result r²SCANh went on.", "Formation energy: −1.741 eV per atom, from fcc Cu (space group Fm-3m), H₂ molecules, Si (space group Fd-3m) and O₂ molecules.", "Magnetism: undecided, since the lowest states are too close to rank with confidence. One has a net moment of 0.3 μB per formula unit, and the results here are for another, which is antiferromagnetic, with no net moment. That doubt is from r²SCAN's search. Spins are opposed in all of the Cu–Cu pairs at 2.95 Å and in 2/3 at 3.14 Å. The spins form alternating (110) layers, 1.4 to 2.8 Å apart. The moments within atomic spheres, whose radii are about 0.4 of each atom's shortest bond and so grow with it, are Cu ±0.75; O1 ±0.10 and 0.00 μB. r²SCAN searched the magnetic orders from nine collinear starts, and its best with opposed spins was then relaxed in r²SCANh, as were parallel spins. In r²SCANh it lies 1.5 meV per Cu below them. In r²SCAN itself, the best order with opposed spins lies 6.8 meV per Cu below parallel spins.", "r²SCAN had relaxed the crystal to 9.91 Å³ per atom.", "Band gap (r²SCANh): 3.43 eV, indirect, from the zone-boundary point k = (0.5, 0, 0.5) to the zone-boundary point k = (0.5, 0.5, 0). The least direct gap is 3.44 eV, at the zone-boundary point k = (0.5, 0, 0.5). On this structure r²SCAN's gap is 1.77 eV, and its least direct gap is 1.79 eV. Here k is in the reciprocal axes of the conventional cell."]}, "run_times": {"this_calculation": ["The learned potential PET-MAD, first guess at the structure, which DFT may not use (48 atoms): 19 s on 4 vCPUs (Intel Xeon).", "r²SCAN single point, 12 runs (48 atoms, spin-polarised): from 6 s (3×3×3 k-mesh, light settings) to 61 s (96 k-points) on 16 vCPUs, summing to 4.8 min.", "r²SCAN single point, 3 runs (48 atoms): from 14 s to 24 s (both of those: 5 k-points, spin-polarised) on 4 vCPUs (Intel Xeon), summing to 55 s.", "r²SCAN relaxation, 9 runs (48 atoms, spin-polarised): from 21 s (3×3×3 k-mesh, 7 steps) to 94 s (3×3×3 k-mesh, 6 steps) on 16 vCPUs, summing to 8.2 min.", "r²SCANh single point, 2 runs (48 atoms, 5 k-points, spin-polarised): 27 to 97 s each on 16 vCPUs (AMD EPYC).", "PBEsol+U single point, 4 runs (48 atoms, spin-polarised): from 11 s (5 k-points) to 36 s (8 k-points) on 4 vCPUs (Intel Xeon), summing to 85 s.", "PBEsol+U search for the lowest filling of the orbitals, 2 runs (48 atoms, spin-polarised, light settings): 79 s (8 k-points) and 2.7 min (5 k-points) on 4 vCPUs (Intel Xeon).", "r²SCANh single point, 2 runs (48 atoms, 5 k-points, spin-polarised): 2.0 to 3.1 min each on 16 vCPUs (AMD EPYC).", "r²SCANh relaxation, 2 runs (48 atoms, 5 k-points, spin-polarised, 6 steps): 80 s to 2.3 min each on 16 vCPUs.", "r²SCAN single point with band energies, 2 runs (48 atoms, 96 k-points, spin-polarised): 2.3 min (bands at 130 k-points) and 2.4 min (bands at 68 k-points) on 16 vCPUs (AMD EPYC).", "r²SCANh single point with band energies (48 atoms, 3×3×3 k-mesh, bands at 3 k-points, spin-polarised): 4.2 min on 32 vCPUs (Intel Xeon).", "Together these used 10 vCPU-hours."]}}